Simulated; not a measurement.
{"formula": "W3Fe3N", "space_group": "Fd-3m", "property": "dilute substitutional solute", "of": {"solute": "Si"}, "method": {"name": "r²SCAN supercell, relaxed in a fixed cell and corrected for its strain", "program": "dft", "known_error": "In pure non-magnetic metals, plain r²SCAN missed 22 measured heats of solution by 0.13 eV on average and up to 0.5, 32 changes of volume by 0.6 Å³ and up to 3.8, with transition metals' the worst, and 18 bindings with a vacancy by 0.07 eV and up to 0.2, and all three heats at saturation were 0.3 to 0.7 eV too high; no compound was checked; no magnet was checked in this functional."}, "notes": ["One atom of Si took the place of one of Fe or W or N in a ferromagnetic supercell of 112 atoms that repeats every 11.1 Å, and the atoms were relaxed in the fixed cell. Each of four unlike sites was calculated.", "An element's sites are numbered in the order in which the structure lists them.", "The values leave out spin–orbit coupling.", "The remaining notes are on the crystal's structure and ground state.", "r²SCAN can give a metal moments that are too large, or that the real one lacks, and can choose the wrong order.", "r²SCAN puts the magnetic metals Cr, Fe and Co too low in energy beside many of their compounds, so this crystal's energy above the hull may be too high."], "caution": "Some of these results are doubtful; see the notes after them.", "values": {"replaces": "Fe", "site": ["Fe", "16c", 0, 0, 0], "heat_of_solution_from_its_element_eV": -1.57, "chemical_potential_of_the_replaced_atom_for_that_heat_from_its_element_eV": 0.0, "heat_of_solution_at_saturation_eV": 0.39, "change_of_volume_Å3_per_solute_atom": -0.9}, "structure": {"origin_choice": 2, "cell": {"a": 11.128}, "sites": [["W", "48f", 0.4282, 0.125, 0.125], ["Fe", "16c", 0, 0, 0], ["Fe", "32e", 0.2069, 0.2069, 0.2069], ["N", "16d", 0.5, 0.5, 0.5]], "relaxed_in": "r²SCAN", "starting_structure": "a calculated one from the Materials Project"}, "ground_state": {"method": "r²SCAN", "program": "dft", "energy_above_hull_meV_per_atom": 92, "magnetic_order": "ferromagnetic"}, "notes_on_the_results": {"notes": ["Its heat of solution on Fe1 is −1.57 eV, counted from Si (space group Fd-3m), so dissolving it gives off heat. By these energies the host lies above a mixture of other phases, and so can't grow in equilibrium. The conditions that those would set stand in for its growth, with a chemical potential, counted from the element at 0 K, of 0.00 eV for Fe. Those conditions are richer in its gas than 1 bar at 1000 K, so that limit isn't kept here. The heat would be −1.31 eV on Fe2, 0.63 eV on W and 2.79 eV on N. At saturation the heat on Fe1 is 0.39 eV, with chemical potentials, counted from the elements at 0 K, of −1.95 eV for Si and 0.00 eV for Fe, in equilibrium with elemental Fe, elemental W, solid WN from OQMD and solid WSi₂N₄ from our own calculations. That heat depends on how stable solid WN and solid WSi₂N₄ really are, for which only a predicted structure was used. The higher the heat at saturation, the less dissolves. The host lies 92 meV per atom above its competing phases of other formulas, and is taken as level with them for the chemical potentials, which is a convention: setting them by the host and some of those phases could move a heat by many times that much.", "With the Si on Fe1, relaxing moves the nearest atoms: 6 Fe by 0.01 Å outwards; 6 W by 0.02 Å inwards. The Si stays on the site, and as nearest neighbours has 6 Fe at 2.41 Å and 6 W at 2.78 Å. By the cell's stress and the host's bulk modulus, each atom of Si would shrink the crystal by 0.9 Å³, or 7% of a mean atom's volume. The Si has next to no moment. It changes the crystal's net moment by −2.48 μB.", "On Fe2 the Si would change the volume by −1.5 Å³, and has 6 Fe at 2.40 to 2.53 Å and 6 W at 2.68 to 2.78 Å. On W it would change the volume by −0.1 Å³, ends 0.57 Å off the site, and has 6 Fe at 2.39 to 2.61 Å, 2 N at 2.61 Å and 4 W at 2.80 Å. On N it would change the volume by +11.2 Å³, ends 0.63 Å off the site, and has 6 W at 2.32 to 2.49 Å.", "No site between the atoms was calculated. Each cell was relaxed again after the Si had been pushed 0.3 Å off its place, so that no symmetry could hold it. That lowered the cell's energy by 0.09 eV for the lone Si on N, and the results above are for that form. A lower form may still have been missed. Zero-point motion and the entropy of vibrations are left out."]}, "run_times": {"this_property": ["Choice of a supercell, 2 runs: 1 to 2 s each on 16 vCPUs.", "r²SCAN single point (28 atoms, 432 k-points, spin-polarised): 1.8 min on 4 vCPUs (Intel Xeon Platinum 8488C).", "r²SCAN single point, 6 runs (spin-polarised): from 13 s (28 atoms, 432 k-points) to 16 min (112 atoms, 108 k-points) on 16 vCPUs, summing to 27 min.", "r²SCAN single point (112 atoms, 108 k-points, spin-polarised): 18 min on 32 vCPUs (Intel Xeon).", "r²SCAN relaxation in a fixed cell, 13 runs (112 atoms, 3×3×3 k-mesh, spin-polarised): from 61 s (4 steps) to 20 min (6 steps) on 16 vCPUs, summing to 2.0 h.", "Together these used 49 vCPU-hours.", "Its runs, timed or not, include those on the perfect crystal, but not any shared ones behind its elements' energies and its competing phases."]}}